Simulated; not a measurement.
{"formula": "C10H22MgO2", "space_group": "C2/c", "property": "relaxed structure and formation energy", "method": {"name": "r²SCAN+rVV10", "program": "dft", "known_error": "On molecular and organic crystals with hydrogen in our tests, none with a Hubbard U, it put 14 formation energies 0.1 eV per atom below their measured enthalpies, and made volumes 5% too small, on average. Its competing phases and elements may have used one too. Put on one zero, their energies agreed within 0.13 meV per atom in nine of ten, but about one magnetic run in fifty ended in another state."}, "notes": ["The hull is built from a list of measured and predicted phases of these elements, in the same method. Most of those were relaxed by a learned potential and then loosely by DFT, which in a few left the potential's cell as it was.", "The formation energy leaves out zero-point energy, which matters with so much hydrogen.", "An organic compound can lie far above the hull and still keep, since its bonds change only over high barriers.", "The groups are judged by their atoms' distances, and leave out bonds to metals.", "A label such as H1 counts that element's sites, in the structure's order.", "The formation energy is relative to hcp Mg, H₂ molecules, graphite and O₂ molecules.", "Our list of phases has no other structure of this formula, so none was compared.", "The gap in r²SCAN+rVV10 is typically 20 to 30% too narrow, by our tests."], "values": {"formation_energy_eV_per_atom": -0.211, "energy_above_hull_meV_per_atom": 246, "cohesive_energy_eV_per_atom": 4.1, "band_gap_eV": 3.6, "gap_is_direct": true, "least_direct_gap_eV": 3.6, "density_g_per_cm3": 1.16, "volume_Å3_per_atom": 8.13, "magnetic_order": "none", "covalent_groups_of_non_metals_per_formula_unit": {"C4H8O2": 1, "C3H7": 2}, "dimensions_of_bonding": 1, "is_polar": false, "nearest_neighbours_Å": {"H–C": 1.09, "C–O": 1.44, "Mg–O": 2.07}, "neighbours": {"Mg": "2 O at 2.07 Å and 2 C at 2.16 Å [MgO₂C₂ tetrahedron, angles 107 to 121°]", "H1, H2, H3, H4, H5, H6, H7, H8, H9, H10 and H11": "1 C at 1.09 to 1.11 Å", "C1 and C2": "2 H at 1.09 to 1.10 Å (109 to 110° apart), 1 O at 1.44 Å and 1 C at 1.51 Å (O–C–C 110°)", "C3 and C5": "3 H at 1.09 to 1.11 Å and 1 C at 1.53 Å", "C4": "1 H at 1.10 Å, 2 C at 1.53 Å (C–C–C 110°) and 1 Mg at 2.16 Å", "O": "2 C at 1.44 Å (111° apart) and 1 Mg at 2.07 Å"}, "lowest_mixture_of_other_formulas": [{"formula": "CH4", "space_group": "I-43m", "share_of_atoms": 0.714, "formation_energy_eV_per_atom": -0.258, "structure_is_from": "the Materials Project"}, {"formula": "Mg(OH)2", "space_group": "P-3m1", "share_of_atoms": 0.143, "formation_energy_eV_per_atom": -1.908, "structure_is_from": "the Materials Project"}, {"formula": "C", "share_of_atoms": 0.143}], "energy_above_that_mixture_meV_per_atom": 246}, "structure": {"cell": {"a": 13.954, "b": 7.131, "c": 12.205, "beta": 110.36}, "sites": [["Mg", "4e", 0, 0.2077, 0.25], ["H", "8f", 0.068, 0.2132, 0.5961], ["H", "8f", 0.0652, 0.392, 0.8344], ["H", "8f", 0.084, 0.529, 0.6254], ["H", "8f", 0.1127, 0.1512, 0.9886], ["H", "8f", 0.1329, 0.4852, 0.4633], ["H", "8f", 0.1491, 0.0272, 0.6732], ["H", "8f", 0.1567, 0.0781, 0.4704], ["H", "8f", 0.1873, 0.3164, 0.15], ["H", "8f", 0.2125, 0.279, 0.3544], ["H", "8f", 0.1986, 0.3726, 0.8939], ["H", "8f", 0.2084, 0.5478, 0.2038], ["C", "8f", 0.082, 0.0619, 0.5976], ["C", "8f", 0.0959, -0.0011, 0.4861], ["C", "8f", 0.1349, 0.4737, 0.8776], ["C", "8f", 0.1433, 0.3577, 0.304], ["C", "8f", 0.1566, 0.4259, 0.1913], ["O", "8f", 0.0038, 0.0338, 0.3877]], "relaxed_in": "r²SCAN+rVV10", "before_relaxation": {"source": "a measured one from the Crystallography Open Database", "space_group": "C2/c", "cell": {"a": 13.968, "b": 7.482, "c": 12.108, "beta": 106.63}, "sites": [["Mg", "4e", 0, 0.2165, 0.25], ["H", "8f", 0.0638, 0.1858, 0.5963], ["H", "8f", 0.0791, 0.4066, 0.8291], ["H", "8f", 0.105, 0.4977, 0.6423], ["H", "8f", 0.1124, 0.1185, 0.9808], ["H", "8f", 0.1227, 0.4731, 0.4416], ["H", "8f", 0.1392, 0.0301, 0.6575], ["H", "8f", 0.1505, 0.081, 0.4697], ["H", "8f", 0.1645, 0.3225, 0.1337], ["H", "8f", 0.1962, 0.274, 0.3354], ["H", "8f", 0.1972, 0.4168, 0.8883], ["H", "8f", 0.2229, 0.4913, 0.2023], ["C", "8f", 0.078, 0.0564, 0.5944], ["C", "8f", 0.0945, 0.0094, 0.4811], ["C", "8f", 0.1344, 0.4842, 0.8701], ["C", "8f", 0.1411, 0.3558, 0.2938], ["C", "8f", 0.1601, 0.4241, 0.1831], ["O", "8f", 0.0048, 0.0446, 0.3883]]}}, "measured": ["Measured at 173 K: a = 13.968 Å, b = 7.482 Å, c = 12.108 Å and β = 106.63° (Blasberg et al., Organometallics, 2012; COD 4068082). The relaxed volume is 6.1% smaller. In the measured cell, the relaxed fractional coordinates put every atom but H within 0.13 Å of its measured place, and every H within 0.48 Å. A measured place of H is often rough, above all where it was found with X-rays, which hardly see H and put it too near the atom that it is bonded to."], "notes_on_the_results": {"notes": ["DFT reaches this structure both by itself and after a learned potential has taken the relaxation's first steps. No distortion of lower symmetry was looked for, except any that an order of spins or orbitals brings, so the crystal may be unstable against one.", "Its volume ends 6% smaller than in the measured structure from which it began. The calculation leaves out thermal and zero-point expansion.", "The strongest bonds, judged by their lengths, form chains, and the shortest contact between those is H–H at 2.10 Å. Between atoms other than H it is C–C at 3.54 Å.", "No moments survive from a start with parallel spins.", "The band gap is direct, at a point near k = (1, 0.27, 0). Here k is in the reciprocal axes of the conventional cell."]}, "run_times": {"relaxation_and_ground_state": ["The learned potential PET-MAD, first guess at the structure, which DFT may not use (70 atoms): 41 s on 4 vCPUs (AMD EPYC).", "r²SCAN+rVV10 single point, 2 runs (70 atoms, 18 k-points, spin-polarised): 11 to 15 s each on 16 vCPUs (AMD EPYC).", "r²SCAN+rVV10 relaxation, 5 runs (70 atoms): from 8 s (24 k-points, 2 steps) to 34 s (18 k-points, 15 steps) on 16 vCPUs (AMD EPYC), summing to 88 s.", "r²SCAN+rVV10 single point with band energies, 3 runs (70 atoms, 24 k-points): from 10 s (bands at 15 k-points) to 20 s (bands at 61 k-points) on 16 vCPUs (AMD EPYC), summing to 49 s.", "Together these used 46 vCPU-minutes."]}}